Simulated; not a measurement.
{"subject": "A step of wet etching: the Y–O bond of Y(OH)F(H₂O)–OY(OH)₂(H₂O), attacked in water by F⁻, with 3 further water molecules", "context": "The cluster is a free molecule that stands for one site of Y₂O₃, with no lattice to hold it. A metal starts with at most four neighbours here, fewer than it has in many solids, and so may react far more easily than its film. Its levels include its uptake of water, which is taken to be fast, so they aren't like for like with a nonmetal's. It can take up only the case's own few waters, which it shares with any second metal, so it may still have too few. The etchant is met in ammonium fluoride and buffered HF. Clusters and etchants are crossed systematically, so this needn't be a workable etch, and one step's rate isn't a film's etch rate.", "cluster_smiles": "[OH][Y]([OH])(<-[OH2])[O:2][Y:1]([OH])(<-[OH2])[F]", "etchant_smiles": "[F-:3]", "numbered_atoms": "1 is the centre, 2 leaves it, and 3 or an atom like it attacks. Protons on N, O, S and halogens are free to move, so the names are of the starting forms.", "total_charge": -1, "method": {"search": "A learned potential (OrbMol-v2), with a correction for the solvent that we fitted to DFT, searched at random for the complexes, intermediates and saddles, with protons passing directly or by way of the other molecules. It kept only paths on which the named etchant breaks the named bond, though a water may bind the centre too, and which leave the cluster's other bonds whole. So an attack by another of the molecules, on another bond or on a capping group may be faster. It also left out structures with a further bridge to a metal, which can be much lower. Most of that search ran on a quicker network that we taught to copy the potential, which then refined the lowest. A second search tried more of the waters on each metal, and other ways of sharing them and their protons, at the minima and saddles of the likelier paths, and a third did so again at those that then seemed to decide the barrier. DFT converged those that seemed clearly lower, and ωB97M-V chose among them. B3LYP-D4 binds each of a metal's ligands about 10 kJ/mol more weakly than ωB97M-V. That, and its liking for H₃O⁺, were then allowed for in choosing those forms, the paths and the side wells. All structures are closed shells, so no path by way of radicals, or of the solid's own electrons and holes, was searched.", "structures_and_vibrations": "B3LYP-D4 in PySCF, in a C-PCM continuum of water with SMD's radii (but at least 2 Å for metals), then converged the lowest candidates, followed each saddle downhill to both its ends by relaxations in short steps, and gave the vibrations, by differences of its forces. Its basis is def2-SVP on H to F, and def2-TZVP on heavier atoms without the main groups' f functions, with diffuse functions on N, chalcogens and halogens. Every structure, vibration and energy here is from DFT or beyond. ", "energies": "Final energies are single points by PySCF, in the def2-TZVPD basis with density fitting, in SMD's continuum of water at 25 °C, with SMD18's radii for Br and I and at least 2 Å for each metal. Elements past Kr have def2's scalar-relativistic core potentials, and there is no other relativity, no spin–orbit coupling and no counterpoise correction. The second continuum is C-PCM, with 1.2 times the van der Waals radii (1.32 Å for H, and at least 2.4 Å for metals) and no surface tensions. The values in a vacuum are on the same structures. There most ions with two or more negative charges don't bind their last electrons, which only the basis holds in. CCSD(T) is a composite estimate of its basis limit in a vacuum, with ωB97M-V's solvation energy added: Hartree–Fock in quadruple zeta, MP2's correlation extrapolated from triple and quadruple zeta (both by PySCF), and Psi4's DLPNO-CCSD(T) less its local MP2 in triple zeta, with its normal cut-offs, but for a tight one on pairs and looser ones on triples. The bases are jun-cc-pV(n+d)Z for H, B to F and Al to Cl, cc-pwCVnZ for the d block, and aug-cc-pwCVnZ less its highest diffuse shell for the heavier p block, with core potentials from Cu on. The d block's outer cores and the heavier p block's d shells are correlated, and other cores are frozen. On 14 small reactions of ours, the local approximation was 0.014 eV (0.6% of their mean size) from canonical CCSD(T) on average, and at most 0.04 eV (3%), and bound every complex a little too weakly.", "charges_and_bond_orders": "Charges, Wiberg's bond orders (both in intrinsic atomic orbitals) and frontier levels are ωB97M-V's in SMD. Atoms are numbered by their lines in that point's own structure, and angles are in degrees.", "free_energies": "A free energy adds to each method's energy the zero-point and thermal terms of a rigid rotor and harmonic oscillator, with Grimme's free-rotor entropy for soft modes, at 1 mol/L. Each state is the lowest arrangement that was found for it, with no symmetry number or entropy of conformers, so values are for one bond. Changes of conformer and of hydrogen bonds, the moves of protons away from an intermediate's centre or within the reactants' and products' complexes, and a metal's uptake of water are all taken to be fast.", "barriers_and_rates": "The barrier is the largest rise in free energy along the path, from the separate reactants, their complex, or any intermediate that is reached before that rise's top. B3LYP-D4, with estimated thermal terms, judges which minima off the path are so reached. But where such a minimum seemed deep enough to raise the barrier, and its way in lay within about 30 kJ/mol of that top, ωB97M-V at 25 °C settles it for all methods. Every method's barrier is along the path that is lowest by ωB97M-V, which needn't be its own lowest. Rates are Eyring's, with no tunnelling or recrossing. The continuum is that of pure water at 25 °C at every temperature, which is a rough stand-in for a hot or concentrated bath, and its own entropy is counted in the energy. Bringing molecules together costs a gas's entropy here, so a barrier from the separate reactants probably grows too fast with temperature, by roughly 15 kJ/mol in 100 K, and these rates give no reliable activation energy."}, "known_errors": "These calculations missed their check against measurements, in every method. On 31 measured rates of molecules in water, ωB97M-V's barriers are 13 kJ/mol (17%) off on average, which is over a hundredfold in rate. It orders 49 of 53 clearly different pairs of molecules' rates rightly, but its differences are about as far off as the measured ones are large. Against 19 etch rates of Si, Ge and their compounds, each taken as one site's barrier, it's 27 kJ/mol (30%) off, and orders only 16 of 21 clear pairs rightly, so it doesn't predict selectivities. Its 22 activation energies are 30 kJ/mol (51%) too low on average. No molecule tested an oxidation, fluoride's attack on Si, or any bond of Si or Ge but Si–O, and nothing tested HfO₂, ZrO₂, a low-k film or any III–V compound but AlN. For metals, ωB97M-V's barriers are 15 kJ/mol (29%) too low on average for eight exchanges on dissolved Al and Ga. Against nine etch rates of metals' oxides they are 44 (54%) too low, and order only 8 of 14 clear pairs rightly. In our own tests, three new searches in place of the one, with an earlier and less thorough way of following them up, moved 102 barriers by 4 kJ/mol (6%) on average, 13 of them by over 10, and by at most 26. Converging and vibrating the structures again in a triple-zeta basis on every atom moved 21 smaller cases' barriers by 1.2 kJ/mol (1.4%) on average, and by at most 4. The forces leave out the grid's response. Adding it, on a finer grid, moved 34 structures' free energies by 0.3 kJ/mol on average (0.4% of a typical barrier), and by at most 3.", "separate_reactants": {"about": "The zero of every level is the cluster alone at 1 mol/L, and the etchant together with its waters at 1 mol/L, each in the continuum. The cluster's form has OH(Y) and OH(Y)(Y) in place of the named form's O(Y)(Y) and OH₂(Y), since none was found that is clearly lower by ωB97M-V. Its metal has taken up no more water there, so the other levels include any that it then binds.", "cluster": {"centre": "Y6", "centre's_charge": 1.62, "centre's_neighbours": [{"atoms": "Y6–O5", "group": "OH(Y), which leaves", "length_ang": 2.242, "bond_order": 0.48, "charge": -0.84, "hydrogen_bonds_accepted": 0}, {"atoms": "Y6–O7", "group": "OH", "length_ang": 2.193, "bond_order": 0.57, "charge": -0.89, "hydrogen_bonds_accepted": 1, "angle_from_the_leaving_atom": 101}, {"atoms": "Y6–O8", "group": "OH", "length_ang": 2.134, "bond_order": 0.74, "charge": -0.95, "hydrogen_bonds_accepted": 0, "angle_from_the_leaving_atom": 110}, {"atoms": "Y6–F9", "group": "F", "length_ang": 2.104, "bond_order": 0.61, "charge": -0.65, "hydrogen_bonds_accepted": 0, "angle_from_the_leaving_atom": 111}], "highest_filled_eV": -10.507, "lowest_empty_eV": 0.458}, "etchant_with_its_waters": {"molecules": "F⁻ + 3 H₂O", "highest_filled_eV": -11.043, "imaginary_modes_counted_as_real_per_cm": ["44i"]}}, "mechanism": "binding first: the metal takes a new group, beside its waters or in place of one, and the bond breaks afterwards", "lowest_path_found": [{"point": "the reactants' complex", "molecules": "Y₂H₁₃O₉F + F⁻", "free_energy_at_25_C_kJ_per_mol": {"ωB97M-V": -61.9, "PBE0-D3(BJ)": -45.1, "r²SCAN-D4": -64.3, "LC-ωPBE-D3(BJ)": -49.6, "ωB97M-V in C-PCM": -121.3}, "energy_without_thermal_terms_by_ωB97M-V_kJ_per_mol": -149.8, "centre": "Y6", "centre's_charge": 1.43, "centre's_neighbours": [{"atoms": "Y6–O5", "group": "OH(Y), which leaves", "length_ang": 2.301, "bond_order": 0.41, "charge": -0.86, "hydrogen_bonds_accepted": 0}, {"atoms": "Y6–O4", "group": "OH₂", "length_ang": 2.4, "bond_order": 0.32, "charge": -0.74, "hydrogen_bonds_accepted": 0, "angle_from_the_leaving_atom": 83}, {"atoms": "Y6–O7", "group": "OH", "length_ang": 2.17, "bond_order": 0.7, "charge": -0.96, "hydrogen_bonds_accepted": 0, "angle_from_the_leaving_atom": 93}, {"atoms": "Y6–O8", "group": "OH₂", "length_ang": 2.441, "bond_order": 0.29, "charge": -0.76, "hydrogen_bonds_accepted": 0, "angle_from_the_leaving_atom": 84}, {"atoms": "Y6–F9", "group": "F", "length_ang": 2.141, "bond_order": 0.58, "charge": -0.66, "hydrogen_bonds_accepted": 0, "angle_from_the_leaving_atom": 172}, {"atoms": "Y6–O13", "group": "OH₂", "length_ang": 2.363, "bond_order": 0.34, "charge": -0.74, "hydrogen_bonds_accepted": 0, "angle_from_the_leaving_atom": 85}], "imaginary_modes_counted_as_real_per_cm": ["35i"]}, {"point": "saddle 1", "what": "Between the two ends of its descents, Y6–F10 forms.", "unstable_mode_per_cm": "86i", "that_mode_mostly_changes": ["Y6–F10"], "free_energy_at_25_C_kJ_per_mol": {"ωB97M-V": -38.8, "PBE0-D3(BJ)": -18.5, "r²SCAN-D4": -42.8, "LC-ωPBE-D3(BJ)": -23.6, "ωB97M-V in C-PCM": -98.3}, "energy_without_thermal_terms_by_ωB97M-V_kJ_per_mol": -136.0, "centre": "Y6", "centre's_charge": 1.41, "centre's_neighbours": [{"atoms": "Y6–O5", "group": "OH(Y), which leaves", "length_ang": 2.303, "bond_order": 0.41, "charge": -0.86, "hydrogen_bonds_accepted": 0}, {"atoms": "Y6–O4", "group": "OH₂", "length_ang": 2.452, "bond_order": 0.27, "charge": -0.75, "hydrogen_bonds_accepted": 0, "angle_from_the_leaving_atom": 79}, {"atoms": "Y6–O7", "group": "OH", "length_ang": 2.188, "bond_order": 0.67, "charge": -0.97, "hydrogen_bonds_accepted": 0, "angle_from_the_leaving_atom": 163}, {"atoms": "Y6–O8", "group": "OH₂", "length_ang": 2.377, "bond_order": 0.34, "charge": -0.74, "hydrogen_bonds_accepted": 0, "angle_from_the_leaving_atom": 83}, {"atoms": "Y6–F9", "group": "F", "length_ang": 2.123, "bond_order": 0.6, "charge": -0.65, "hydrogen_bonds_accepted": 0, "angle_from_the_leaving_atom": 99}, {"atoms": "Y6–F10", "group": "F", "length_ang": 2.907, "bond_order": 0.11, "charge": -0.68, "hydrogen_bonds_accepted": 3, "angle_from_the_leaving_atom": 76}, {"atoms": "Y6–O13", "group": "OH₂", "length_ang": 2.454, "bond_order": 0.27, "charge": -0.77, "hydrogen_bonds_accepted": 0, "angle_from_the_leaving_atom": 91}], "other_imaginary_modes_counted_as_real_per_cm": ["39i"]}, {"point": "intermediate 1", "what": "an intermediate with the bond whole, and a new group other than water on the metal", "molecules": "Y₂H₁₁O₈F₂⁻ + H₂O", "free_energy_at_25_C_kJ_per_mol": {"ωB97M-V": -79.5, "PBE0-D3(BJ)": -63.3, "r²SCAN-D4": -81.9, "LC-ωPBE-D3(BJ)": -66.9, "ωB97M-V in C-PCM": -153.4}, "energy_without_thermal_terms_by_ωB97M-V_kJ_per_mol": -169.0, "centre": "Y6", "centre's_charge": 1.42, "centre's_neighbours": [{"atoms": "Y6–O5", "group": "OH(Y), which leaves", "length_ang": 2.314, "bond_order": 0.4, "charge": -0.86, "hydrogen_bonds_accepted": 0}, {"atoms": "Y6–O7", "group": "OH", "length_ang": 2.221, "bond_order": 0.56, "charge": -0.89, "hydrogen_bonds_accepted": 1, "angle_from_the_leaving_atom": 87}, {"atoms": "Y6–O8", "group": "OH₂", "length_ang": 2.451, "bond_order": 0.28, "charge": -0.73, "hydrogen_bonds_accepted": 0, "angle_from_the_leaving_atom": 81}, {"atoms": "Y6–F9", "group": "F", "length_ang": 2.138, "bond_order": 0.57, "charge": -0.67, "hydrogen_bonds_accepted": 0, "angle_from_the_leaving_atom": 92}, {"atoms": "Y6–F10", "group": "F", "length_ang": 2.148, "bond_order": 0.56, "charge": -0.67, "hydrogen_bonds_accepted": 0, "angle_from_the_leaving_atom": 169}, {"atoms": "Y6–O12", "group": "OH₂", "length_ang": 2.437, "bond_order": 0.28, "charge": -0.76, "hydrogen_bonds_accepted": 0, "angle_from_the_leaving_atom": 86}]}, {"point": "saddle 2", "what": "Between the two ends of its descents, Y6–O5 breaks and H19 moves from O8 to O5.", "unstable_mode_per_cm": "718i", "that_mode_mostly_changes": ["O8–H19", "O5–H19"], "free_energy_at_25_C_kJ_per_mol": {"ωB97M-V": -54.9, "PBE0-D3(BJ)": -37.6, "r²SCAN-D4": -61.1, "LC-ωPBE-D3(BJ)": -45.4, "ωB97M-V in C-PCM": -132.0}, "energy_without_thermal_terms_by_ωB97M-V_kJ_per_mol": -119.1, "note": "By ωB97M-V, with the thermal terms, it lies under a neighbouring minimum, and so is no barrier from that side.", "centre": "Y6", "centre's_charge": 1.48, "centre's_neighbours": [{"atoms": "Y6–O5", "group": "OH₂(Y), which leaves", "length_ang": 2.627, "bond_order": 0.17, "charge": -0.76, "hydrogen_bonds_accepted": 0}, {"atoms": "Y6–O7", "group": "OH", "length_ang": 2.223, "bond_order": 0.53, "charge": -0.92, "hydrogen_bonds_accepted": 1, "angle_from_the_leaving_atom": 87}, {"atoms": "Y6–O8", "group": "OH", "length_ang": 2.348, "bond_order": 0.37, "charge": -0.89, "hydrogen_bonds_accepted": 1, "angle_from_the_leaving_atom": 57}, {"atoms": "Y6–F9", "group": "F", "length_ang": 2.128, "bond_order": 0.58, "charge": -0.66, "hydrogen_bonds_accepted": 0, "angle_from_the_leaving_atom": 86}, {"atoms": "Y6–F10", "group": "F", "length_ang": 2.115, "bond_order": 0.61, "charge": -0.65, "hydrogen_bonds_accepted": 0, "angle_from_the_leaving_atom": 165}, {"atoms": "Y6–O12", "group": "OH₂", "length_ang": 2.392, "bond_order": 0.31, "charge": -0.76, "hydrogen_bonds_accepted": 0, "angle_from_the_leaving_atom": 84}], "other_changing_bonds": [{"atoms": "O5–H19", "length_ang": 1.152, "bond_order": 0.46}, {"atoms": "O8–H19", "length_ang": 1.281, "bond_order": 0.35}]}, {"point": "the products' complex", "molecules": "YH₆O₄F₂⁻ + YH₇O₅", "free_energy_at_25_C_kJ_per_mol": {"ωB97M-V": -45.4, "PBE0-D3(BJ)": -31.1, "r²SCAN-D4": -50.4, "LC-ωPBE-D3(BJ)": -35.4, "ωB97M-V in C-PCM": -105.6}, "energy_without_thermal_terms_by_ωB97M-V_kJ_per_mol": -130.4, "centre": "Y6", "centre's_charge": 1.39, "centre's_neighbours": [{"atoms": "Y6–O5", "group": "OH₂(Y), which leaves", "length_ang": 4.152, "bond_order": 0, "charge": -0.75, "hydrogen_bonds_accepted": 0}, {"atoms": "Y6–O8", "group": "OH", "length_ang": 2.313, "bond_order": 0.4, "charge": -0.87, "hydrogen_bonds_accepted": 2}, {"atoms": "Y6–F9", "group": "F", "length_ang": 2.166, "bond_order": 0.53, "charge": -0.69, "hydrogen_bonds_accepted": 0}, {"atoms": "Y6–F10", "group": "F", "length_ang": 2.143, "bond_order": 0.56, "charge": -0.67, "hydrogen_bonds_accepted": 0}, {"atoms": "Y6–O11", "group": "OH₂", "length_ang": 2.419, "bond_order": 0.3, "charge": -0.75, "hydrogen_bonds_accepted": 0}, {"atoms": "Y6–O12", "group": "OH₂", "length_ang": 2.44, "bond_order": 0.29, "charge": -0.75, "hydrogen_bonds_accepted": 0}, {"atoms": "Y6–O13", "group": "OH", "length_ang": 2.198, "bond_order": 0.64, "charge": -0.99, "hydrogen_bonds_accepted": 0}]}], "barrier": {"at_25_C_kJ_per_mol": {"ωB97M-V": 34.1, "PBE0-D3(BJ)": 32.1, "r²SCAN-D4": 31.5, "LC-ωPBE-D3(BJ)": 31.5, "ωB97M-V in C-PCM": 47.8}, "range_over_the_methods_kJ_per_mol": 16.3, "that_range_as_percent_of_ωB97M-V's_barrier": 48, "by_ωB97M-V_it_runs": "from intermediate 1 to the products' complex", "its_parts_by_ωB97M-V_kJ_per_mol": {"energy_in_a_vacuum": 83.9, "the_continuum": -45.3, "zero_point_energy": -2.8, "thermal_enthalpy": 1.0, "minus_T_times_entropy": -2.6}, "the_same_rise_by_the_structures'_B3LYP-D4_kJ_per_mol": 32.5}, "rates": [{"celsius": 25, "barrier_by_ωB97M-V_kJ_per_mol": 34.1, "log10_of_the_rate_per_second_with_1_mol_per_L_of_etchant": {"ωB97M-V": 6.8, "PBE0-D3(BJ)": 7.2, "r²SCAN-D4": 7.3, "LC-ωPBE-D3(BJ)": 7.3, "ωB97M-V in C-PCM": 4.4}}, {"celsius": 80, "barrier_by_ωB97M-V_kJ_per_mol": 33.8, "log10_of_the_rate_per_second_with_1_mol_per_L_of_etchant": {"ωB97M-V": 7.9, "PBE0-D3(BJ)": 8.2, "r²SCAN-D4": 8.3, "LC-ωPBE-D3(BJ)": 8.3, "ωB97M-V in C-PCM": 5.8}}], "net_reaction": {"about": "That bond's reaction with the neutral reagent, between separate molecules in the continuum with no explicit water, each at 1 mol/L but for water, which is pure. The form of [OH][Y]([OH])(<-[OH2])[O][Y]([OH])(<-[OH2])[F] that is used has OH(Y) and OH(Y)(Y) in place of the named form's O(Y)(Y) and OH₂(Y), since none was found that is clearly lower by ωB97M-V. Against eight measured equilibria, ωB97M-V's net reactions are 28 kJ/mol (109%) too favourable for the four in which HF replaces a borate's OH, and 6 (47%) off on average for the rest. Against the NBS tables (Wagman et al., J. Phys. Chem. Ref. Data 11, Suppl. 2, 1982), ωB97M-V in SMD hydrates a lone HF 14 kJ/mol (43%) too weakly, and a water 4 kJ/mol (16%) too strongly, which by itself makes the side with HF too high.", "smiles": "F + [OH][Y]([OH])(<-[OH2])[O][Y]([OH])(<-[OH2])[F] >> [OH][Y](<-[OH2])([F])[F] + [OH][Y]([OH])([OH])<-[OH2]", "free_energy_at_25_C_kJ_per_mol": {"ωB97M-V": -32.6, "PBE0-D3(BJ)": -25.9, "r²SCAN-D4": -29.9, "LC-ωPBE-D3(BJ)": -32.0, "CCSD(T)": -30.9, "ωB97M-V in C-PCM": -18.8}, "energy_without_thermal_terms_by_ωB97M-V_kJ_per_mol": -14.5}, "other_saddles_or_held_points": {"about": "These are the structures' own B3LYP-D4 energies, with no thermal terms, above the reactants' complex. None is on the paths above.", "list": [{"between": ["the products' complex", "an intermediate with the bond whole, and a new group other than water on the metal"], "is_a_saddle": true, "energy_kJ_per_mol": 26.9, "changing_bonds_ang": ["O–Y 3.04"]}, {"between": ["intermediate 1", "an intermediate with the bond whole, and a new group other than water on the metal"], "is_a_saddle": true, "energy_kJ_per_mol": 31.2, "changing_bonds_ang": ["O–H 1.08", "O–H 1.16", "O–H 1.28", "O–H 1.40"]}]}, "starts_in_the_search": 10791, "doubts": ["Some of these results are doubtful; see the notes after them."], "series": ["M(OH)F(H₂O)–OM(OH)₂(H₂O), in which what changes is the element M", "Y(OH)F(H₂O)–OY(OH)₂(H₂O) with each etchant"], "structures_ang": {"the separate cluster": ["O 0.998 -3.219 0.296", "Y 0.105 -1.608 -0.771", "O -1.056 -2.201 -2.450", "O 1.674 0.009 -1.302", "O -1.166 -0.348 0.561", "Y -0.791 1.825 0.968", "O 1.219 2.051 0.122", "O -0.811 2.196 3.070", "F -2.149 3.045 -0.077", "H 1.009 -4.166 0.102", "H -1.150 -3.060 -2.882", "H 1.545 0.882 -0.743", "H 1.807 0.273 -2.225", "H 1.986 2.335 0.639", "H -1.369 2.773 3.607", "H -1.850 -0.788 1.087"], "the reactants' complex": ["O -2.504 -0.140 3.211", "Y -0.950 0.093 1.723", "O 1.165 -0.126 2.342", "O 0.261 -1.667 -2.611", "O -1.229 0.088 -0.500", "Y 0.560 0.592 -1.856", "O -0.696 1.491 -3.380", "O 1.856 -0.605 -0.169", "F 2.377 0.893 -2.947", "F 0.737 -2.988 -0.496", "O -0.724 2.314 1.549", "O -0.847 -2.305 1.385", "O 0.851 2.469 -0.451", "H -2.972 0.541 3.710", "H 1.608 0.633 2.746", "H 0.429 -2.287 -1.830", "H -1.657 1.577 -3.395", "H 1.707 -0.371 0.800", "H -2.112 0.133 -0.893", "H 1.572 -1.552 -0.234", "H -0.642 -2.853 2.157", "H -0.419 2.832 2.306", "H 0.829 -1.975 -3.333", "H -0.232 -2.619 0.648", "H 0.810 3.349 -0.855", "H 0.222 2.482 0.375"], "saddle 1": ["O 0.972 -3.436 2.212", "Y 0.094 -1.702 1.275", "O -0.523 -0.306 2.911", "O 2.235 1.451 -1.927", "O 1.387 0.016 0.601", "Y 0.333 1.793 -0.418", "O -0.551 3.117 -1.918", "O -0.911 1.858 1.607", "F 1.430 3.392 0.447", "F 0.450 -0.247 -2.486", "O -1.985 -1.770 0.512", "O 0.645 -2.335 -1.005", "O -1.598 0.382 -0.969", "H 0.582 -4.106 2.787", "H -1.279 -0.532 3.471", "H 2.362 2.152 -2.585", "H -1.141 2.857 -2.637", "H -0.788 1.007 2.186", "H 2.210 -0.245 0.166", "H -0.715 2.611 2.185", "H 0.137 -3.050 -1.416", "H -2.706 -1.657 1.148", "H 1.732 0.723 -2.389", "H 0.584 -1.549 -1.631", "H -1.118 -0.011 -1.734", "H -1.839 -0.412 -0.393"], "intermediate 1": ["O -1.286 -0.512 2.003", "Y -0.939 1.397 0.939", "O -1.577 3.347 1.642", "O 0.987 1.488 2.419", "O 0.653 1.171 -0.632", "Y 1.925 -0.762 -0.681", "O 2.510 -0.307 1.412", "O 0.689 -1.039 -2.779", "F 3.497 0.189 -1.774", "F 2.775 -2.720 -0.921", "O -2.480 1.012 -0.622", "O -0.065 -1.908 0.135", "O -1.834 -1.152 -1.879", "H -0.936 -0.634 2.896", "H -1.480 3.713 2.531", "H 1.649 0.777 2.075", "H -2.161 -0.297 -1.417", "H 1.475 2.325 2.434", "H 2.831 -0.964 2.043", "H 0.898 -1.818 -3.316", "H -0.755 -1.851 -0.563", "H -3.427 1.107 -0.452", "H -0.286 -1.091 -2.588", "H -0.498 -1.455 0.928", "H -2.596 -1.544 -2.328", "H 0.433 1.528 -1.504"], "saddle 2": ["O 0.235 -0.761 -2.185", "Y 0.604 1.166 -1.139", "O 0.006 2.564 -2.705", "O 2.767 1.373 -1.379", "O 0.913 -0.064 0.884", "Y -0.654 -2.018 1.677", "O -2.344 -0.596 1.421", "O 1.599 -2.341 1.101", "F -0.123 -1.441 3.655", "F -1.496 -3.898 2.156", "O 0.687 3.001 0.516", "O -0.943 -2.420 -0.664", "O -1.656 1.147 -0.319", "H 0.919 -1.194 -2.713", "H -0.220 3.502 -2.684", "H -2.377 1.244 -0.957", "H 1.235 0.459 1.633", "H -2.726 -0.172 2.202", "H 1.445 -1.084 0.907", "H 1.790 -2.779 0.259", "H -1.858 -2.488 -0.976", "H 1.343 3.701 0.368", "H 3.433 0.938 -0.830", "H -0.465 -1.764 -1.312", "H -1.969 0.460 0.384", "H -0.146 3.464 0.700"], "the products' complex": ["O -1.235 -0.054 -2.348", "Y 0.459 1.261 -1.844", "O 1.106 2.457 -3.493", "O -0.881 2.455 -0.556", "O 1.588 -0.858 -1.732", "Y -0.480 -1.419 1.824", "O 1.970 1.427 0.016", "O 1.565 -0.973 0.840", "F -2.554 -1.738 2.360", "F -0.026 -3.510 1.951", "O -1.087 0.900 1.505", "O -1.291 -1.814 -0.443", "O 0.181 -0.862 3.845", "H -2.105 0.354 -2.455", "H 0.707 2.603 -4.360", "H 1.881 0.526 0.494", "H 1.614 -1.077 -0.734", "H -1.840 1.204 2.033", "H 1.115 -1.587 -2.161", "H 2.331 -1.397 1.254", "H -1.305 -1.123 -1.195", "H 1.725 2.106 0.662", "H -0.593 3.331 -0.260", "H -2.141 -2.275 -0.490", "H 0.317 -1.470 4.583", "H -1.024 1.534 0.706"]}, "notes_on_the_results": {"doubts": ["The highest point of the climb is the products' complex, and no saddle, so the barrier is only a rough one."]}, "run_times": ["search by a learned potential (OrbMol-v2) plus a model of solvation (26 atoms): 675 s on 32 vCPUs (AMD EPYC).", "convergence of saddles, with the descents to their ends, by B3LYP-D4 in C-PCM water, in PySCF, 6 runs (26 atoms): 796 to 1,351 s each on 16 vCPUs (AMD EPYC, Intel Xeon).", "relaxation of the lowest candidates by B3LYP-D4 in C-PCM water, in PySCF, 5 runs (26 atoms): 122 to 774 s each on 16 vCPUs (AMD EPYC, Intel Xeon).", "search by a learned potential (OrbMol-v2) plus a model of solvation, 7 runs (10 to 26 atoms): 84 to 1,379 s each on 16 vCPUs (AMD EPYC, Intel Xeon).", "vibrations by B3LYP-D4 in C-PCM water, in PySCF, 6 runs (26 atoms): 486 to 1,113 s each on 32 vCPUs (AMD EPYC, Intel Xeon).", "def2-TZVPD single points in PySCF, in four functionals in SMD water, and in ωB97M-V also in C-PCM and a vacuum, 11 runs (26 atoms): 660 to 871 s each on 8 vCPUs (AMD EPYC, Intel Xeon).", "relaxation of the lowest candidates by B3LYP-D4 in C-PCM water, in PySCF, 2 runs (16 atoms): 291 to 478 s each on 8 vCPUs (AMD EPYC).", "vibrations by B3LYP-D4 in C-PCM water, in PySCF, 2 runs (16 atoms): 281 to 327 s each on 16 vCPUs (AMD EPYC, Intel Xeon).", "def2-TZVPD single points in PySCF, in four functionals in SMD water, and in ωB97M-V also in C-PCM and a vacuum, 6 runs (2 to 16 atoms): 11 to 558 s each on 4 vCPUs (AMD EPYC, Intel Xeon).", "relaxation of the lowest candidates by B3LYP-D4 in C-PCM water, in PySCF, 4 runs (2 to 10 atoms): 12 to 191 s each on 4 vCPUs (AMD EPYC, Intel Xeon).", "vibrations by B3LYP-D4 in C-PCM water, in PySCF, 4 runs (2 to 10 atoms): 7 to 194 s each on 4 vCPUs (AMD EPYC, Intel Xeon).", "search by a learned potential (OrbMol-v2) plus a model of solvation, 3 runs (2 to 10 atoms): 11 to 288 s each on 4 vCPUs (AMD EPYC)."]}